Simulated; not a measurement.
{"step": "Ni(CH2CHCH2)2* + H* → Ni(CH2CHCH2)* + CH3CHCH2*", "face": "Ni(111)", "about": "Part of a network of reactions for the thermal atomic layer deposition of Ni on itself. The slab was cut from the crystal at rev-vdW-DF2's lattice (a = 3.497 Å), and is 6.1 Å thick, with its lowest 50% of atoms held. It's a magnet in rev-vdW-DF2, with up to 0.7 μB on an atom, and the learned potentials that proposed its structures take no spin. In rev-vdW-DF2's tests of this slab with Cl, CO and an adatom, a finer k-mesh than the energies' moved an energy of adsorption by up to 0.01 eV (0.8%), a wider cell (where the site was the same) by 0.007 eV (0.4%), and more held layers by 0.01 eV (0.6%), where the percentages are of those energies' mean size. r²SCAN+rVV10 makes the clean slab a stronger magnet than rev-vdW-DF2 does (0.81 μB an atom against 0.65), and can stand apart on it: counted from CH₄ and H₂, it puts a C atom 0.48 eV higher, against at most 0.13 on the pure metals without spin.", "method": "Plane-wave PAW DFT in our DFT code. rev-vdW-DF2 made the structures and vibrations, from starts that learned potentials proposed, and r²SCAN+rVV10, optB88-vdW and RPBE are single points on those structures. optB88-vdW is close kin to rev-vdW-DF2, so their agreement shows little, and RPBE has no dispersion, so it binds large fragments too weakly. A star marks what is adsorbed. Each fragment is alone in its cell on a clean face, where a film that grows is crowded and rough. Energies are electronic, with no zero-point energy unless they say so. The slab is Ni64, with its lowest 32 atoms held, in a cell of 0.85 nm² by 22.5 Å, with a dipole correction. Its k-mesh is 2×2 shifted for structures and 3×3 shifted for energies, which are extrapolated from a Gaussian smearing of 0.2 eV. Each energy had a search for lower electronic states. rev-vdW-DF2's also tested for a magnet, and the other methods have spin only where it found one. Wavenumbers are with the slab held still, so by the reduced mass the stretch of a bond to one of its atoms is too low, by up to about half where that atom is much the lighter. Reactants and products are each at their lowest found, and apart, from runs that aren't among those timed here. For a metal complex that any cycle doses, a whole silane, H2, O2, O3 and N2O, that is only among the forms in which it lands from the gas. Atoms count as bonded within 1.22 times the sum of their covalent radii plus 0.1 Å, and hollows of different stacking aren't told apart.", "search": "The learned potential PET-MAD began 64 scans, and refined the lowest, which it also tried at 24 other places. Another learned potential climbed from 32 copies of the lowest tops. DFT tried 2 of the lowest paths, and a lower one may exist. Moves between sites and conformers are taken to be faster than the step. One calculator jumped between all these structures, which is the likely cause of any warning on its trajectory's energy.", "known_errors": ["Against 15 barriers of small molecules on Ru, Rh, Ir and NiAl, derived from measurements (three are those of functionals that match molecular beams, one of them RPBE), the mean absolute error was 0.41 eV (46% of the mean size) in rev-vdW-DF2, 0.50 (55%) in r²SCAN+rVV10, 0.35 (39%) in optB88-vdW and 0.16 (18%) in RPBE. On average rev-vdW-DF2 put the 7 from the gas 0.56 eV (77%) too low, the 5 splittings on the surface 0.29 eV (31%) too low and the 3 recombinations 0.28 eV (22%) too high. In rev-vdW-DF2, 29 differences between them of over 0.2 eV (0.87 on average) were 58% off, and 86% had the right sign. So rev-vdW-DF2 missed our pass mark (0.2 eV and 25%, with differences under 50% off and 85% right in sign). RPBE met it. Trends between faces are barely tested. No measured case had a halogen, a precursor or a large ligand, or was on Mo or a silicide.", "In all 26 whole reactions that were checked against tabulated enthalpies (of metal halides, carbonyls and RuO₄), all four methods put the way from the gaseous precursor to the film too far uphill, by a mean 1.6 to 1.9 eV a molecule (47% to 57% of the mean size). Their spread doesn't show this error, and how it's shared among the steps is unknown.", "A random 162 steps were searched again on PET-MAD alone, about three times as hard and from another seed. In rev-vdW-DF2 its top was over 0.1 eV lower (about 14% of a typical barrier) in 24, and that much higher in 11. Only 10 of the lower ones were converged saddles that lead to the products, and those were at most 0.5 eV lower.", "As a test of the program alone, VASP made r²SCAN+rVV10 single points on the same structures for 1099 steps of smaller fragments without spin. Its barriers differed from our DFT code's by a mean 0.004 eV (0.6% of their mean size), and by at most 0.03."], "outcome": "The top is a saddle that was converged on DFT's forces, with a negative curvature along its mode. DFT relaxations from its two sides gave the structures before and after it. Those could stop at 0.05 eV/Å, so either may be a shelf and no true minimum. It's the highest point of a path of several stages, not all of which DFT followed.", "top_above_the_reactants_eV": {"rev-vdW-DF2": 1.1, "r²SCAN+rVV10": 1.1, "optB88-vdW": 1.1, "RPBE": 1.1, "range": "0.00 eV, 0% of their mean size (0.00 eV without RPBE)"}, "reaction_energy_eV": {"rev-vdW-DF2": 0.09, "r²SCAN+rVV10": 0.2, "optB88-vdW": -0.09, "RPBE": -0.59, "range": "0.79 eV, 326% of their mean size (0.29 eV without RPBE)", "signs": "differ"}, "rates": {"about": "By transition-state theory, at kT/h over the highest in free energy of the top and the two sides, with no tunnelling, diffusion or count of equivalent paths. Where two fragments meet, a constant is per site, and is to be multiplied by both coverages. The adsorbate's atoms vibrate harmonically on a rigid slab, with imaginary modes and those under 50 cm⁻¹ raised to that, which understates the entropy of what is loosely bound.", "°C": [200, 300, 400], "forward": {"rev-vdW-DF2_zero_point_change_to_the_top_eV": -0.02, "rev-vdW-DF2_prefactor_over_the_top_at_300_°C_per_s": "1.5e+13", "log10_rate_constant_per_s": {"rev-vdW-DF2": [1.6, 3.6, 5.1], "r²SCAN+rVV10": [1.7, 3.7, 5.2], "optB88-vdW": [1.6, 3.7, 5.2], "RPBE": [1.6, 3.7, 5.2], "range": [0.1, 0.1, 0.1], "range_without_RPBE": [0.1, 0.1, 0.1]}}, "backward": {"rev-vdW-DF2_zero_point_change_to_the_top_eV": -0.18, "rev-vdW-DF2_prefactor_over_the_top_at_300_°C_per_s": "2.8e+11", "log10_rate_constant_per_s": {"rev-vdW-DF2": [2.6, 4.2, 5.3], "r²SCAN+rVV10": [3.8, 5.2, 6.1], "optB88-vdW": [0.7, 2.6, 3.9], "RPBE": [-4.6, -1.8, 0.2], "range": [8.4, 7.0, 5.9], "range_without_RPBE": [3.1, 2.6, 2.2]}}}, "in_rev-vdW-DF2": {"apart": {"Ni(CH2CHCH2)2*": "Ni to 4 Ni; C to 3 Ni (×2); C to 1 Ni (×2)", "H*": "H to 3 Ni", "Ni(CH2CHCH2)*": "Ni to 3 Ni", "CH3CHCH2*": "C to 3 Ni; C to 1 Ni"}, "along_the_path": {"before": {"eV_against_the_top_on_the_structures_mesh": -0.88, "parting_Ni1–C15_Å": 1.97, "forming_C15–H18_Å": 3.49, "bonded": "Ni to 3 Ni; C to 3 Ni (×2); C to 1 Ni; H to 3 Ni"}, "top": {"eV_against_the_top_on_the_structures_mesh": 0.0, "parting_Ni1–C15_Å": 2.07, "forming_C15–H18_Å": 1.51, "bonded": "Ni to 3 Ni; C to 3 Ni; H to 1 Ni; C to 2 Ni; C to 1 Ni"}, "after": {"eV_against_the_top_on_the_structures_mesh": -0.54, "parting_Ni1–C15_Å": 2.28, "forming_C15–H18_Å": 1.13, "bonded": "Ni to 3 Ni; C to 3 Ni; C to 2 Ni; C to 1 Ni"}}, "at_the_top": {"bonds_to_the_slab_Å": {"Ni1–Ni(s)": [2.35, 2.39, 2.51], "C2–Ni(s)": [2.05, 2.22, 2.25], "H4–Ni(s)": [1.8], "C10–Ni(s)": [2.1, 2.21], "C13–Ni(s)": [2.02]}, "own_bonds_Å": {"C2–H4": 1.14, "Ni1–C5": 2.04, "C2–C5": 1.48, "Ni1–C7": 2.01, "C5–C7": 1.41, "C10–C13": 1.43, "Ni1–C15": 2.07, "C13–C15": 1.49, "Ni1–H18": 1.51}, "bader_charge_e": -0.45, "bader_charges_e": {"Ni1": 0.3, "C2": -0.29, "C5": -0.11, "C7": -0.14, "C10": -0.25, "C13": -0.09, "C15": -0.13}, "work_function_eV": {"clean": 5.33, "with_it": 4.07}, "d_band_centre_of_the_bonded_atoms_when_clean_eV": -1.46, "moment_of_the_cell_μB": {"clean": 41.45, "with_it": 40.03}, "largest_move_of_a_slab_atom_Å": 0.18, "wavenumbers_cm-1": "967i 64 89 105 110 121 156 186 209 221 229 276 337 384 428 443 462 473 593 608 652 684 734 797 841 889 920 925 935 998 1014 1058 1113 1122 1165 1182 1210 1251 1287 1368 1370 1381 1458 1845 2516 2746 2755 2888 2927 2995 3007 3012 3016 3097", "structure_Å": "Ni1 0.00 0.00 1.96; C2 -1.36 2.47 1.66; H3 -0.51 3.11 1.98; H4 -2.31 3.09 1.79; C5 -1.47 1.29 2.55; H6 -2.43 0.78 2.56; C7 -0.56 1.03 3.60; H8 -0.85 0.35 4.40; H9 0.23 1.75 3.83; C10 2.84 -2.76 1.76; H11 1.98 -3.37 2.09; H12 3.81 -3.30 1.93; C13 2.83 -1.39 2.17; H14 3.79 -0.92 2.40; C15 1.64 -0.86 2.89; H16 1.31 -1.51 3.71; H17 1.85 0.15 3.28; H18 0.71 -1.32 1.79; Ni(s) 0.08 -1.29 0.00; Ni(s) -1.18 0.91 0.09; Ni(s) 1.33 0.88 0.02; Ni(s) -2.43 3.01 0.00; Ni(s) 0.10 3.03 0.05; Ni(s) 3.82 -3.36 0.00; Ni(s) 2.61 -1.25 0.17"}}, "run_times": ["a search for a fragment's poses with the learned potential PET-MAD (81 atoms): 1,341 s on 16 vCPUs (AMD EPYC).", "a search for a step's saddles with the learned potential PET-MAD (82 atoms): 4,961 s on 16 vCPUs (Intel Xeon).", "rev-vdW-DF2 search for a saddle and its ends in our DFT code, with the learned potential PET-MAD choosing the steps (82 atoms): 3,173 s on 16 vCPUs (Intel Xeon).", "rev-vdW-DF2 relaxation of a slab in our DFT code (64 atoms): 78 s on 16 vCPUs (AMD EPYC).", "rev-vdW-DF2 single point on a slab in our DFT code, with a search for lower electronic states, 3 runs (64 to 82 atoms): 145 to 710 s each on 16 vCPUs (AMD EPYC, Intel Xeon).", "r²SCAN+rVV10 single point on a slab in our DFT code, with a search for lower electronic states, 2 runs (64 to 82 atoms): 550 to 1,225 s each on 16 vCPUs (Intel Xeon).", "optB88-vdW single point on a slab in our DFT code, with a search for lower electronic states, 2 runs (64 to 82 atoms): 158 to 418 s each on 16 vCPUs (AMD EPYC, Intel Xeon).", "RPBE single point on a slab in our DFT code, with a search for lower electronic states, 2 runs (64 to 82 atoms): 138 to 316 s each on 16 vCPUs (Intel Xeon).", "searches for saddles and their ends with a learned potential, and not DFT (82 atoms): 28 s on one shared H100.", "rev-vdW-DF2 force constants of an adsorbate by finite differences in our DFT code, 3 runs (82 atoms): 854 to 2,461 s each on 16 vCPUs (AMD EPYC, Intel Xeon)."]}